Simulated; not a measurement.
{"fragment": "BH3", "formula": "BH3", "face": "Mo(110)", "about": "Part of a network of reactions for the thermal atomic layer deposition of Mo on itself. The slab was cut from the crystal at rev-vdW-DF2's lattice (a = 3.149 Å), and is 6.7 Å thick, with its lowest 50% of atoms held. In rev-vdW-DF2's tests of this slab with Cl, CO and an adatom, a finer k-mesh than the energies' moved an energy of adsorption by up to 0.03 eV (1.5%), a wider cell (where the site was the same) by 0.02 eV (0.8%), and more held layers by 0.02 eV (0.9%), where the percentages are of those energies' mean size. ", "method": "Plane-wave PAW DFT. rev-vdW-DF2 made the structures and vibrations, from starts that learned potentials proposed, and r²SCAN+rVV10, optB88-vdW and RPBE are single points on those structures. optB88-vdW is close kin to rev-vdW-DF2, so their agreement shows little, and RPBE has no dispersion, so it binds large fragments too weakly. A star marks what is adsorbed. Each fragment is alone in its cell on a clean face, where a film that grows is crowded and rough. Energies are electronic, with no zero-point energy unless they say so. The slab is Mo64, with its lowest 32 atoms held, in a cell of 1.12 nm² by 22.5 Å, with a dipole correction. Its k-mesh is 2×2 shifted for structures and 3×3 for energies, which are extrapolated from a Gaussian smearing of 0.2 eV. Each energy had a search for lower electronic states. rev-vdW-DF2's also tested for a magnet, and the other methods have spin only where it found one. Free molecules and solids were relaxed in rev-vdW-DF2 too, in cells and meshes of their own, and each method has one cutoff for them and the slab. Atoms count as bonded within 1.22 times the sum of their covalent radii plus 0.1 Å, and hollows of different stacking aren't told apart. Wavenumbers are with the slab held still, so by the reduced mass the stretch of a bond to one of its atoms is too low, by up to about half where that atom is much the lighter.", "search": "The learned potential PET-MAD relaxed 32 starts, which were made by docking it at random sites. It then tried 16 changes to the lowest. Another learned potential relaxed 96 more starts. DFT relaxed 3 of the proposed structures.", "known_errors": ["Against 9 binding energies of H, O and small molecules on Ru, Rh and Ir, derived from measurements, the mean absolute error was 0.33 eV (29% of the mean size) in rev-vdW-DF2, 0.49 (43%) in r²SCAN+rVV10, 0.33 (29%) in optB88-vdW and 0.29 (25%) in RPBE. In rev-vdW-DF2, all of them were too strong. RPBE's error is mostly that of NH₃ and two alkanes, which it binds too weakly or not at all. In rev-vdW-DF2, 7 differences between them of over 0.2 eV (0.61 on average) were 25% off, and 100% had the right sign. So rev-vdW-DF2 missed our pass mark (0.2 eV and 25%, with differences under 50% off and 85% right in sign). Trends between faces are barely tested. No measured case had a halogen, a precursor or a large ligand, or was on Mo or a compound.", "A random 75 early fragments were searched again, about three times as hard and from another seed. In rev-vdW-DF2 that found a state over 0.1 eV lower (3% of a mean formation energy) in 6 of them, by at most 0.8 eV. The larger ones among them had had about 50 to 65 starts on PET-MAD, where later ones have 112."], "first_starts_that_became_something_else_on_PET-MAD": {"BH2* + H*": 1}, "adsorption_energy_eV": {"reaction": "BH3(g) → BH3*", "rev-vdW-DF2": -2.97, "r²SCAN+rVV10": -3.18, "optB88-vdW": -2.81, "RPBE": -2.44, "range": "0.74 eV, 26% of their mean size (0.37 eV without RPBE)", "signs": "agree"}, "desorption": {"about": "Whole, by detailed balance with an ideal gas, assuming that every collision sticks with no barrier, on 15 sites a nm². It may react sooner. The adsorbate's atoms vibrate harmonically on a rigid slab, with imaginary modes and those under 50 cm⁻¹ raised to that, which understates the entropy of what is loosely bound.", "°C": [200, 300, 400], "rev-vdW-DF2_zero_point_change_on_adsorbing_eV": 0.06, "free_energy_of_adsorption_at_10_Pa_eV": {"rev-vdW-DF2": [-1.77, -1.52, -1.27], "r²SCAN+rVV10": [-1.98, -1.73, -1.48], "optB88-vdW": [-1.61, -1.35, -1.11], "RPBE": [-1.24, -0.99, -0.74]}, "log10_rate_constant_per_s": {"rev-vdW-DF2": [-14.5, -9.0, -5.2], "r²SCAN+rVV10": [-16.7, -10.9, -6.8], "optB88-vdW": [-12.8, -7.6, -4.0], "RPBE": [-8.8, -4.4, -1.3], "range": [7.9, 6.5, 5.5], "range_without_RPBE": [3.9, 3.3, 2.8]}}, "in_rev-vdW-DF2": {"bonded": "B to 3 Mo; H to 1 Mo (×3)", "bonds_to_the_slab_Å": {"B1–Mo(s)": [2.28, 2.31, 2.31], "H2–Mo(s)": [1.97], "H3–Mo(s)": [2.03], "H4–Mo(s)": [2.03]}, "own_bonds_Å": {"B1–H2": 1.29, "B1–H3": 1.27, "B1–H4": 1.27}, "bader_charge_e": -0.71, "bader_charges_e": {"B1": 0.86, "H2": -0.51, "H3": -0.53, "H4": -0.53}, "work_function_eV": {"clean": 4.84, "with_it": 4.79}, "d_band_centre_of_the_bonded_atoms_when_clean_eV": -0.21, "largest_move_of_a_slab_atom_Å": 0.11, "wavenumbers_cm-1": "321 366 472 504 712 719 949 1002 1213 1889 2014 2048", "poses_and_their_eV_above_it_on_the_structures_mesh": [["B to 3 Mo; H to 1 Mo (×3)", 0.0], ["B to 4 Mo; H to 2 Mo (×2)", 0.33]], "structure_Å": "B1 0.00 0.00 1.60; H2 1.01 -0.71 1.96; H3 0.14 1.19 2.01; H4 -1.08 -0.53 2.01; Mo(s) 1.37 -0.97 0.04; Mo(s) 0.35 1.68 0.05; Mo(s) -1.46 -0.89 0.05"}, "run_times": ["a search for a fragment's poses with the learned potential PET-MAD (68 atoms): 85 s on 16 vCPUs (AMD EPYC).", "relaxations with a learned potential, and not DFT (68 atoms): 7 s on one shared H100.", "rev-vdW-DF2 relaxation of a slab, 4 runs (64 to 68 atoms): 29 to 179 s each on 16 vCPUs (AMD EPYC).", "rev-vdW-DF2 single point on a slab, with a search for lower electronic states, 3 runs (64 to 68 atoms): 19 to 353 s each on 16 vCPUs (AMD EPYC).", "r²SCAN+rVV10 single point on a slab, with a search for lower electronic states, 2 runs (64 to 68 atoms): 123 to 221 s each on 16 vCPUs (AMD EPYC).", "optB88-vdW single point on a slab, with a search for lower electronic states, 2 runs (64 to 68 atoms): 37 to 87 s each on 16 vCPUs (AMD EPYC).", "RPBE single point on a slab, with a search for lower electronic states, 2 runs (64 to 68 atoms): 32 to 58 s each on 16 vCPUs (AMD EPYC).", "rev-vdW-DF2 force constants of an adsorbate by finite differences in the DFT code (68 atoms): 494 s on 16 vCPUs (AMD EPYC)."]}